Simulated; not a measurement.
{"series": "Ions by the loss of F from InMeₙF, in the gas", "what_changes": "the number of Me ligands, n", "about": "These values are gathered from the members' own records, and the series may have further members that aren't given here. A pair of members is compared in the methods that have both. The methods disagree on it if two put it in opposite orders, each by more than any stated margin, and it's otherwise too close to tell if one is within that margin. Signs are counted likewise. A percentage is null where the mean size is within the margin. Agreement between methods doesn't show that they're right.", "quantities": [{"quantity": "the threshold at 0 K of dissociative attachment, with the electron on what is lost, in eV", "methods_and_checks": ["A threshold is the least energy that an electron has to bring for the parts at rest, with no barrier or resonance calculated, and a negative one means that the step gives out energy. Single points in PySCF, in a triple-zeta basis with diffuse functions (quadruple zeta for CCSD(T)), on ωB97X-D3(BJ) structures, with a shared spin–orbit shift and, unless the value is vertical, zero-point energy. A member may never have been made. Each ion has the lowest form that any start reached. Other isomers weren't searched for, and may lie lower. Thresholds of attachment aren't checked against measurements."], "members": [{"member": "e⁻ + InF → In + F⁻", "ωB97M-V": 2.01, "PBE0-D3(BJ)": 2.0, "r²SCAN-D4": 2.1, "B2GP-PLYP-D3(BJ)": 2.0, "CCSD(T)": 2.03}, {"member": "e⁻ + InMeF → InMe + F⁻", "ωB97M-V": 0.31, "PBE0-D3(BJ)": 0.4, "r²SCAN-D4": 0.58, "B2GP-PLYP-D3(BJ)": 0.24, "CCSD(T)": 0.27}, {"member": "e⁻ + InMe2F → InMe2 + F⁻", "ωB97M-V": 1.89, "PBE0-D3(BJ)": 1.84, "r²SCAN-D4": 1.88, "B2GP-PLYP-D3(BJ)": 1.83, "CCSD(T)": 1.91}], "agreement": {"margin": 0.05, "all methods": {"on_each_member's_sign": {"agree": 3, "disagree": 0}, "on_each_pair's_order": {"agree": 3, "disagree": 0}}, "PBE0-D3(BJ) against ωB97M-V": {"on_each_member's_sign": {"agree": 3, "disagree": 0}, "on_each_pair's_order": {"agree": 3, "disagree": 0}, "mean_difference": 0.01, "mean_absolute_difference_as_percent_of_the_mean_size": 3.6, "mean_absolute_difference_in_changes_between_members_as_percent_of_their_mean_size": 8.2}, "r²SCAN-D4 against ωB97M-V": {"on_each_member's_sign": {"agree": 3, "disagree": 0}, "on_each_pair's_order": {"agree": 3, "disagree": 0}, "mean_difference": 0.117, "mean_absolute_difference_as_percent_of_the_mean_size": 8.8, "mean_absolute_difference_in_changes_between_members_as_percent_of_their_mean_size": 16.5}, "B2GP-PLYP-D3(BJ) against ωB97M-V": {"on_each_member's_sign": {"agree": 3, "disagree": 0}, "on_each_pair's_order": {"agree": 3, "disagree": 0}, "mean_difference": -0.0467, "mean_absolute_difference_as_percent_of_the_mean_size": 3.3, "mean_absolute_difference_in_changes_between_members_as_percent_of_their_mean_size": 3.5}, "CCSD(T) against ωB97M-V": {"on_each_member's_sign": {"agree": 3, "disagree": 0}, "on_each_pair's_order": {"agree": 3, "disagree": 0}, "mean_difference": 0.0, "mean_absolute_difference_as_percent_of_the_mean_size": 1.9, "mean_absolute_difference_in_changes_between_members_as_percent_of_their_mean_size": 3.5}}}, {"quantity": "the threshold at 0 K of dissociative ionisation, in eV", "methods_and_checks": ["A threshold is the least energy that an electron has to bring for the parts at rest, with no barrier or resonance calculated, and a negative one means that the step gives out energy. Single points in PySCF, in a triple-zeta basis with diffuse functions (quadruple zeta for CCSD(T)), on ωB97X-D3(BJ) structures, with a shared spin–orbit shift and, unless the value is vertical, zero-point energy. A member may never have been made. Each ion has the lowest form that any start reached. Other isomers weren't searched for, and may lie lower. The check that follows covers only the members that are marked as within it. On 16 measured thresholds of dissociative ionisation (of halomethanes, three hydrides and three carbonyls), ωB97M-V is off by a mean of 0.25 eV (2.1%), which passes the limit of 3% that was set beforehand, as do its trends."], "members": [{"member": "e⁻ + InF → In⁺ + F + 2 e⁻", "ωB97M-V": 11.11, "PBE0-D3(BJ)": 11.04, "r²SCAN-D4": 11.3, "B2GP-PLYP-D3(BJ)": 11.09, "CCSD(T)": 11.13}, {"member": "e⁻ + InMeF → InMe⁺ + F + 2 e⁻", "ωB97M-V": 11.05, "PBE0-D3(BJ)": 10.91, "r²SCAN-D4": 11.13, "B2GP-PLYP-D3(BJ)": 10.92, "CCSD(T)": 11.03}, {"member": "e⁻ + InMe2F → InMe2⁺ + F + 2 e⁻", "ωB97M-V": 11.04, "PBE0-D3(BJ)": 10.87, "r²SCAN-D4": 11.07, "B2GP-PLYP-D3(BJ)": 10.97, "CCSD(T)": 11.11}], "agreement": {"margin": 0.05, "all methods": {"on_each_member's_sign": {"agree": 3, "disagree": 0}, "on_each_pair's_order": {"agree": 1, "disagree": 1, "too_close_to_tell": 1}}, "PBE0-D3(BJ) against ωB97M-V": {"on_each_member's_sign": {"agree": 3, "disagree": 0}, "on_each_pair's_order": {"agree": 2, "disagree": 0, "too_close_to_tell": 1}, "mean_difference": -0.127, "mean_absolute_difference_as_percent_of_the_mean_size": 1.1, "mean_absolute_difference_in_changes_between_members_as_percent_of_their_mean_size": null}, "r²SCAN-D4 against ωB97M-V": {"on_each_member's_sign": {"agree": 3, "disagree": 0}, "on_each_pair's_order": {"agree": 2, "disagree": 0, "too_close_to_tell": 1}, "mean_difference": 0.1, "mean_absolute_difference_as_percent_of_the_mean_size": 0.9, "mean_absolute_difference_in_changes_between_members_as_percent_of_their_mean_size": null}, "B2GP-PLYP-D3(BJ) against ωB97M-V": {"on_each_member's_sign": {"agree": 3, "disagree": 0}, "on_each_pair's_order": {"agree": 2, "disagree": 0, "too_close_to_tell": 1}, "mean_difference": -0.0733, "mean_absolute_difference_as_percent_of_the_mean_size": 0.7, "mean_absolute_difference_in_changes_between_members_as_percent_of_their_mean_size": null}, "CCSD(T) against ωB97M-V": {"on_each_member's_sign": {"agree": 3, "disagree": 0}, "on_each_pair's_order": {"agree": 1, "disagree": 0, "too_close_to_tell": 2}, "mean_difference": 0.0233, "mean_absolute_difference_as_percent_of_the_mean_size": 0.3, "mean_absolute_difference_in_changes_between_members_as_percent_of_their_mean_size": null}}}, {"quantity": "the threshold at 0 K of dissociative attachment, with the electron on what remains, in eV", "methods_and_checks": ["A threshold is the least energy that an electron has to bring for the parts at rest, with no barrier or resonance calculated, and a negative one means that the step gives out energy. Single points in PySCF, in a triple-zeta basis with diffuse functions (quadruple zeta for CCSD(T)), on ωB97X-D3(BJ) structures, with a shared spin–orbit shift and, unless the value is vertical, zero-point energy. A member may never have been made. Each ion has the lowest form that any start reached. Other isomers weren't searched for, and may lie lower. Thresholds of attachment aren't checked against measurements."], "members": [{"member": "e⁻ + InF → In⁻ + F", "note": "One determinant may give only part of the spin–orbit lowering of the free In⁻, so thresholds that produce it may be too high.", "ωB97M-V": 5.11, "PBE0-D3(BJ)": 4.85, "r²SCAN-D4": 4.94, "B2GP-PLYP-D3(BJ)": 5.12, "CCSD(T)": 5.07}, {"member": "e⁻ + InMeF → InMe⁻ + F", "ωB97M-V": 3.54, "PBE0-D3(BJ)": 3.4, "r²SCAN-D4": 3.57, "B2GP-PLYP-D3(BJ)": 3.49, "CCSD(T)": 3.46}, {"member": "e⁻ + InMe2F → InMe2⁻ + F", "ωB97M-V": 4.0, "PBE0-D3(BJ)": 3.9, "r²SCAN-D4": 4.0, "B2GP-PLYP-D3(BJ)": 3.95, "CCSD(T)": 3.94}], "agreement": {"margin": 0.05, "all methods": {"on_each_member's_sign": {"agree": 3, "disagree": 0}, "on_each_pair's_order": {"agree": 3, "disagree": 0}}, "PBE0-D3(BJ) against ωB97M-V": {"on_each_member's_sign": {"agree": 3, "disagree": 0}, "on_each_pair's_order": {"agree": 3, "disagree": 0}, "mean_difference": -0.167, "mean_absolute_difference_as_percent_of_the_mean_size": 4.0, "mean_absolute_difference_in_changes_between_members_as_percent_of_their_mean_size": 10.2}, "r²SCAN-D4 against ωB97M-V": {"on_each_member's_sign": {"agree": 3, "disagree": 0}, "on_each_pair's_order": {"agree": 3, "disagree": 0}, "mean_difference": -0.0467, "mean_absolute_difference_as_percent_of_the_mean_size": 1.6, "mean_absolute_difference_in_changes_between_members_as_percent_of_their_mean_size": 12.7}, "B2GP-PLYP-D3(BJ) against ωB97M-V": {"on_each_member's_sign": {"agree": 3, "disagree": 0}, "on_each_pair's_order": {"agree": 3, "disagree": 0}, "mean_difference": -0.03, "mean_absolute_difference_as_percent_of_the_mean_size": 0.9, "mean_absolute_difference_in_changes_between_members_as_percent_of_their_mean_size": 3.8}, "CCSD(T) against ωB97M-V": {"on_each_member's_sign": {"agree": 3, "disagree": 0}, "on_each_pair's_order": {"agree": 3, "disagree": 0}, "mean_difference": -0.06, "mean_absolute_difference_as_percent_of_the_mean_size": 1.4, "mean_absolute_difference_in_changes_between_members_as_percent_of_their_mean_size": 2.5}}}]}